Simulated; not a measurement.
{"formula": "Sc3MnRu2", "space_group": "P4/mmm", "property": "relaxed structure and formation energy", "method": {"name": "r²SCAN", "program": "dft", "known_error": "On magnetic metals in our tests, it missed measured formation enthalpies by 0.08 eV per atom and volumes by 2% on average. Its competing phases and elements may have used any of our builds. Put on one zero, their energies agreed within 0.13 meV per atom in nine of ten, but about one magnetic run in fifty ended in another state."}, "notes": ["A learned potential took the relaxation's first steps, and DFT finished it. No distortion of lower symmetry was looked for, except any that an order of spins or orbitals brings, so the crystal may be unstable against one.", "The hull is built from a list of measured and predicted phases of these elements, in the same method. Most of those were relaxed by a learned potential and then loosely by DFT, which in a few left the potential's cell as it was.", "In our tests the cohesive energies of 22 transition metals missed by 0.4 eV per atom on average, and a compound carries its elements' errors in proportion.", "The states at the Fermi level are averaged over about 0.1 eV.", "A label such as Sc1 counts that element's sites, in the structure's order.", "The formation energy is relative to hcp Sc (ferromagnetic in r²SCAN, unlike the real metal; the moments lower that metal by about 40 meV per Sc atom), antiferromagnetic δ-Mn (lower in r²SCAN than its usual form) and hcp Ru.", "Our list of phases has no other structure of this formula, so none was compared.", "r²SCAN can give a metal moments that are too large, or that the real one lacks, and can choose the wrong order."], "structure": {"cell": {"a": 3.252, "c": 9.871}, "sites": [["Sc", "1a", 0, 0, 0], ["Sc", "2g", 0, 0, 0.3112], ["Mn", "1d", 0.5, 0.5, 0.5], ["Ru", "2h", 0.5, 0.5, 0.1663]], "relaxed_in": "r²SCAN", "before_relaxation": {"source": "a calculated one from the Alexandria database", "space_group": "P4/mmm", "cell": {"a": 3.259, "c": 9.655}, "sites": [["Sc", "1a", 0, 0, 0], ["Sc", "2g", 0, 0, 0.322], ["Mn", "1d", 0.5, 0.5, 0.5], ["Ru", "2h", 0.5, 0.5, 0.1708]]}}, "values": {"formation_energy_eV_per_atom": -0.472, "energy_above_hull_meV_per_atom": 0, "cohesive_energy_eV_per_atom": 5.12, "band_gap_eV": 0.0, "states_at_fermi_level_per_eV_per_atom": 0.43, "unenhanced_sommerfeld_coefficient_mJ_per_K2_per_mol_of_atoms": 1.01, "density_g_per_cm3": 6.23, "volume_Å3_per_atom": 17.4, "magnetic_order": "antiferromagnetic", "kind_of_order_is_decided_in_this_method": true, "net_moment_μB_per_formula_unit": 0.0, "dimensions_of_bonding": 3, "is_polar": false, "nearest_neighbours_Å": {"Sc–Ru": 2.71, "Sc–Mn": 2.96}, "neighbours": {"Sc1": "8 Ru at 2.83 Å and 6 Sc (2 at 3.07 and 4 at 3.25 Å)", "Sc2": "4 Ru at 2.71 Å, 4 Mn at 2.96 Å and 5 Sc (1 at 3.07 and 4 at 3.25 Å)", "Mn": "8 Sc at 2.96 Å, 4 Mn at 3.25 Å and 2 Ru at 3.29 Å", "Ru": "8 Sc (4 at 2.71 and 4 at 2.83 Å), 5 Ru (4 at 3.25 and 1 at 3.28 Å) and 1 Mn at 3.29 Å"}, "lowest_mixture_of_other_formulas": [{"formula": "Sc3Ru2", "space_group": "I4/mmm", "share_of_atoms": 0.525, "formation_energy_eV_per_atom": -0.564, "structure_is_by_analogy": true}, {"formula": "Sc6MnRu5", "space_group": "Immm", "share_of_atoms": 0.296, "formation_energy_eV_per_atom": -0.535, "structure_is_from": "Alexandria"}, {"formula": "Sc6Mn23", "space_group": "Fm-3m", "share_of_atoms": 0.179, "formation_energy_eV_per_atom": -0.098, "structure_is_by_analogy": true}], "energy_above_that_mixture_meV_per_atom": 0}, "run_times": {"relaxation_and_ground_state": ["The learned potential PET-OMat, first guess at the structure, which DFT may not use (6 atoms): 8 s on 4 vCPUs (Intel Xeon).", "r²SCAN single point, 11 runs (spin-polarised): from 9 s (6 atoms, 100 k-points) to 54 s (12 atoms, 200 k-points, light settings) on 4 vCPUs (Intel Xeon), summing to 4.9 min.", "r²SCAN single point, 3 runs (spin-polarised): from 24 s (12 atoms, 512 k-points) to 34 s (24 atoms, 96 k-points, light settings) on 16 vCPUs (Intel Xeon), summing to 89 s.", "r²SCAN relaxation, 3 runs (spin-polarised): from 9 s (6 atoms, 864 k-points, 4 steps) to 29 s (12 atoms, 243 k-points, 6 steps) on 16 vCPUs, summing to 51 s.", "r²SCAN single point with band energies (12 atoms, 512 k-points, bands at 127 k-points, spin-polarised): 36 s on 16 vCPUs (Intel Xeon).", "Together these used 67 vCPU-minutes."]}}